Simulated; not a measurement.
{"material": "CaCoSi", "space_group": "P4/nmm (129)", "method": "Plane-wave PAW DFT in our DFT code, on a perfect, fully ordered crystal, which may really be disordered, or stable only at another pressure or temperature. The main method, r²SCAN, relaxed it at 0 K within its space group, and searched its primitive cell for a lower electronic or magnetic state. Its Fermi surface is in r²SCAN, PBEsol, LAK (the meta-GGA of Lebeda, Aschebrock and Kümmel) and HSE06, all from that structure and any moments, with no further search. Spin–orbit coupling is left out unless it's named. The interpolated bands were cut into sheets at a row of energies, for a thermal mean at 295 K, and Chambers's formula was summed over the electrons' semiclassical orbits on them, without magnetic breakdown. Except in any section on phonons, the scattering isn't calculated. Every state is assumed to have either the same mean free path λ or the same relaxation time, whose size then cancels from the weak-field Hall coefficient.", "definitions": "The Hall tensor R is that of E = (R B) × J, and is negative for electrons. Its mean is a third of its trace. The Hall density is 1/|eR|, from that mean, and counts the carriers only for a single round pocket. ρλ is the resistivity times an equal path, and its mean is that of the mean conductivity. The Hall mobility is the size of the mean R over the mean resistivity, so in an anisotropic metal it mixes directions. It's left out where the anisotropy is extreme, or puts it above the mobility for every choice of axes. The ballistic conductance is per area of the named plane. x lies along a, y in the plane of a and b, and z at right angles to both.", "tests": "Our tests, as shares of a Hall tensor's largest component (or of 0.5e-10 m³/C, if that is more), for assumed scattering: in the main method, finer meshes and sheets moved about 4,000 metals' tensors at 0 K by a median 0.3%, about one in 100 by over 10%, and the worst by 56%. Our own sum over the triangles stands in for the orbits where the usual sheets failed, where ρλ differs over tenfold between directions, or where the tensors at 0 and 295 K lie very far apart. In PBEsol, VASP with BoltzTraP2 repeated 131 cells of up to 8 atoms within a median 2.5% for equal paths and 5% for equal times, though a tenth were over about 20% off, and the worst 73%. The finer settings moved the mean transverse magnetoresistance at 100 T nm by a median 0.3% of itself and up to 20%, where it's over 0.001%. HSE06's k-mesh is twice as coarse as the others', and neither it nor the phonons' meshes were tested.", "lab_check": "Our Hall coefficients missed their lab check, which was fixed beforehand for equal paths. In 15 nonmagnetic compounds at room temperature, two of them silicides and none an aluminide, the main method's differed from the measured ones by a median 59%, with one sign wrong, and 5 of 14 elements' signs were wrong too. For equal times the compounds' differed by 57%, with no sign wrong. With the phonons' own scattering they differed by 39%, with no sign wrong, in the 14 that gave a value. Most of the measurements are of films or were read off figures, and three doubtful ones were left out. Other studies of three of our worst misses, which we looked for only afterwards, differ from those used by up to tenfold and lie nearer to ours, so these figures may overstate our errors up to twofold.", "doubts": ["Dispersion may matter to its structure, and was left out, so any weakly bound layers or chains may lie too far apart.", "Some of these results are doubtful; see the notes after them."], "with_the_phonons'_scattering": "Its phonons weren't calculated, so its stability is unchecked too.", "Hall_coefficient_at_295_K_for_assumed_scattering_1e-10_m3_C": {"r²SCAN": {"equal_mean_free_paths": {"field along a": 3.74, "field along c": 2.19, "mean": 3.22}, "equal_relaxation_times": {"field along a": 2.35, "field along c": 2.53, "mean": 2.41}}, "PBEsol": {"equal_mean_free_paths": {"field along a": 3.4, "field along c": 0.091, "mean": 2.3}, "equal_relaxation_times": {"field along a": 1.9, "field along c": 1.26, "mean": 1.69}}, "LAK": {"equal_mean_free_paths": {"field along a": 3.77, "field along c": 2.64, "mean": 3.4}, "equal_relaxation_times": {"field along a": 2.55, "field along c": 2.59, "mean": 2.56}}, "HSE06": {"equal_mean_free_paths": {"field along a": 3.69, "field along c": 2.82, "mean": 3.4}, "equal_relaxation_times": {"field along a": 2.44, "field along c": 2.73, "mean": 2.53}}}, "its_mean_for_equal_paths": {"sign": "All 4 methods with a value have it positive, though they share that assumption.", "range_across_methods_1e-10_m3_C": 1.1, "as_percent_of_their_mean_size": 36.0}, "from_that_mean": {"r²SCAN": {"sign": "as of holes", "Hall_density_1e22_per_cm3": 1.94, "Hall_density_per_atom": 0.37, "Hall_mobility_for_each_nm_of_path_cm2_V_s": 1.95}, "PBEsol": {"sign": "as of holes", "Hall_density_1e22_per_cm3": 2.72, "Hall_density_per_atom": 0.519, "Hall_mobility_for_each_nm_of_path_cm2_V_s": 1.49}, "LAK": {"sign": "as of holes", "Hall_density_1e22_per_cm3": 1.84, "Hall_density_per_atom": 0.351, "Hall_mobility_for_each_nm_of_path_cm2_V_s": 2.03}, "HSE06": {"sign": "as of holes", "Hall_density_1e22_per_cm3": 1.84, "Hall_density_per_atom": 0.351, "Hall_mobility_for_each_nm_of_path_cm2_V_s": 2.03}}, "by_band_in_r²SCAN_for_equal_paths": {"about": "The bands near the Fermi level, upwards in energy, but for those with next to no part. Two that a screw axis sticks together on a face of the zone count as one.", "bands": [{"percent_of_the_conductivity": 100.0, "part_of_the_mean_Hall_coefficient_1e-10_m3_C": 3.22}]}, "magnetoresistance": {"about": "The rise of the resistivity in a field, in % and to no finer than 0.001, for equal paths. It depends only on the field times the path. A mean is over fields and currents along x, y and z. These values have no lab check.", "transverse_mean": {"r²SCAN": {"100 T nm": 0.43, "1000 T nm": 15.0}, "PBEsol": {"100 T nm": 0.68, "1000 T nm": 20.0}, "LAK": {"100 T nm": 0.36, "1000 T nm": 14.0}, "HSE06": {"100 T nm": 0.47, "1000 T nm": 16.0}}, "longitudinal_mean": {"r²SCAN": {"100 T nm": 0.12, "1000 T nm": 4.2}, "PBEsol": {"100 T nm": 0.17, "1000 T nm": 4.7}, "LAK": {"100 T nm": 0.11, "1000 T nm": 4.0}, "HSE06": {"100 T nm": 0.16, "1000 T nm": 5.0}}, "in_r²SCAN_at_100_T_nm": {"field along x": {"current along x": 0.12, "current along y": 0.34, "current along z": 0.56}, "field along y": {"current along x": 0.34, "current along y": 0.12, "current along z": 0.56}, "field along z": {"current along x": 0.4, "current along y": 0.4, "current along z": 0.13}}}, "Fermi_surface": {"r²SCAN": {"rho_lambda_1e-16_ohm_m2": {"along a": 18.2, "along c": 14.1, "mean": 16.6}, "mean_speed_1e5_m_s": 4.94, "ballistic_conductance_1e15_S_m2": {"(001)": 0.491, "(100)": 0.394, "(110)": 0.436, "(101)": 0.442, "(111)": 0.448}}, "PBEsol": {"rho_lambda_1e-16_ohm_m2": {"along a": 16.7, "along c": 13.4, "mean": 15.5}, "mean_speed_1e5_m_s": 4.56, "ballistic_conductance_1e15_S_m2": {"(001)": 0.511, "(100)": 0.426, "(110)": 0.472, "(101)": 0.473, "(111)": 0.482}}, "LAK": {"rho_lambda_1e-16_ohm_m2": {"along a": 18.2, "along c": 14.4, "mean": 16.8}, "mean_speed_1e5_m_s": 5.0, "ballistic_conductance_1e15_S_m2": {"(001)": 0.481, "(100)": 0.392, "(110)": 0.433, "(101)": 0.438, "(111)": 0.444}}, "HSE06": {"rho_lambda_1e-16_ohm_m2": {"along a": 18.0, "along c": 14.8, "mean": 16.8}, "mean_speed_1e5_m_s": 6.21, "ballistic_conductance_1e15_S_m2": {"(001)": 0.474, "(100)": 0.389, "(110)": 0.439, "(101)": 0.437, "(111)": 0.449}}}, "at_0_K": {"Hall_coefficient_1e-10_m3_C": {"r²SCAN": {"equal_mean_free_paths": {"field along a": 3.78, "field along c": 2.65, "mean": 3.41}, "equal_relaxation_times": {"field along a": 2.37, "field along c": 2.58, "mean": 2.44}}}, "largest_change_of_a_component_with_finer_meshes_and_sheets_in_r²SCAN": {"equal_mean_free_paths": {"1e-10_m3_C": 0.007, "percent_of_the_largest_component": 0.2}, "equal_relaxation_times": {"1e-10_m3_C": 0.005, "percent_of_the_largest_component": 0.2}}}, "copper_calculated_likewise": {"Hall_coefficient_at_295_K_1e-10_m3_C": {"with_the_phonons'_scattering": {"r²SCAN": -0.399, "PBEsol": -0.389, "RPBE": -0.477}, "equal_mean_free_paths": {"r²SCAN": -0.357, "PBEsol": -0.358, "LAK": -0.35, "HSE06": -0.375}, "equal_relaxation_times": {"r²SCAN": -0.452, "PBEsol": -0.453, "LAK": -0.444, "HSE06": -0.472}}, "transverse_magnetoresistance_at_100_T_nm_percent": {"r²SCAN": 0.027, "PBEsol": 0.027, "LAK": 0.027, "HSE06": 0.028}}, "structure_in_r²SCAN": {"conventional_cell": {"lengths_A": [3.8656, 3.8656, 7.6696], "angles_deg": [90.0, 90.0, 90.0]}, "primitive_vectors_A": [[3.8656, 0.0, 0.0], [0.0, 3.8656, 0.0], [0.0, 0.0, 7.6696]], "fractional_sites": [["Ca", 0.5, 0.0, 0.3129], ["Ca", 0.0, 0.5, 0.6871], ["Co", 0.0, 0.0, 0.0], ["Co", 0.5, 0.5, 0.0], ["Si", 0.5, 0.0, 0.8481], ["Si", 0.0, 0.5, 0.1519]]}, "notes_on_the_results": {"doubts": ["In HSE06 the program warned of a possible lower state, with a gap or unpaired spins, though true metals can get that warning too. None was searched for."]}, "run_times": ["r²SCAN relaxation of the crystal, with a search for lower electronic states, in our DFT code (6 atoms): 65 s on 32 vCPUs (AMD EPYC).", "r²SCAN Fermi sheets at 295 K, with their orbits in a magnetic field, in our DFT code (6 atoms): 56 s on 16 vCPUs (Intel Xeon).", "r²SCAN Fermi sheets at 0 K, with their orbits in a magnetic field, in our DFT code, 2 runs (6 atoms): 24 to 55 s each on 16 vCPUs (Intel Xeon).", "PBEsol Fermi sheets at 295 K, with their orbits in a magnetic field, in our DFT code (6 atoms): 179 s on 16 vCPUs (Intel Xeon).", "LAK Fermi sheets at 295 K, with their orbits in a magnetic field, in our DFT code (6 atoms): 30 s on 16 vCPUs (Intel Xeon).", "HSE06 Fermi sheets at 295 K, with their orbits in a magnetic field, in our DFT code (6 atoms): 132 s on 16 vCPUs (Intel Xeon)."]}